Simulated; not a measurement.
{"formula": "Ca2NiAl4Sn2", "space_group": "I4/mmm", "property": "relaxed structure and formation energy", "method": {"name": "r²SCAN", "program": "dft", "known_error": "On alloys and other crystals with few anions or none in our tests, it missed measured formation enthalpies by 0.05 eV per atom and volumes by 1.5% on average. Its competing phases and elements may have used any of our builds. Put on one zero, their energies agreed within 0.13 meV per atom in nine of ten, but about one magnetic run in fifty ended in another state."}, "notes": ["A learned potential took the relaxation's first steps, and DFT finished it. No distortion of lower symmetry was looked for, except any that an order of spins or orbitals brings, so the crystal may be unstable against one.", "The values with spin–orbit coupling rest on a further run, with no atom moved. All the others leave it out.", "The hull is built from a list of measured and predicted phases of these elements, in the same method. Most of those were relaxed by a learned potential and then loosely by DFT, which in a few left the potential's cell as it was.", "In our tests the cohesive energies of 22 transition metals missed by 0.4 eV per atom on average, and a compound carries its elements' errors in proportion.", "The states at the Fermi level are averaged over about 0.1 eV.", "The formation energy is relative to fcc Ca, ferromagnetic fcc Ni, fcc Al and grey Sn.", "Our list of phases has no other structure of this formula, so none was compared.", "r²SCAN puts grey tin, the reference for Sn, about 0.1 eV per atom too far below white tin, the metal (against the real difference in Mehl et al., arXiv:2010.07168). So a metal's formation energy can be about 0.1 eV too high for each Sn atom, as our fit to measured intermetallics also finds, with a wide scatter. That changes its energy above the hull only where elemental Sn is a competing phase."], "structure": {"cell": {"a": 4.305, "c": 20.489}, "sites": [["Ca", "4e", 0, 0, 0.1823], ["Ni", "2a", 0, 0, 0], ["Al", "8g", 0, 0.5, 0.063], ["Sn", "4e", 0, 0, 0.3444]], "relaxed_in": "r²SCAN", "before_relaxation": {"source": "a calculated one, made by putting other elements into a structure from the Materials Project or the Crystallography Open Database and relaxing it with the learned potential PET-OMat", "space_group": "I4/mmm", "cell": {"a": 4.351, "c": 20.479}, "sites": [["Ca", "4e", 0, 0, 0.1824], ["Ni", "2a", 0, 0, 0], ["Al", "8g", 0, 0.5, 0.0635], ["Sn", "4e", 0, 0, 0.3433]]}}, "values": {"formation_energy_eV_per_atom": -0.497, "energy_above_hull_meV_per_atom": 21, "cohesive_energy_eV_per_atom": 3.8, "band_gap_eV": 0.0, "states_at_fermi_level_per_eV_per_atom": 0.34, "unenhanced_sommerfeld_coefficient_mJ_per_K2_per_mol_of_atoms": 0.8, "density_g_per_cm3": 4.23, "volume_Å3_per_atom": 21.1, "magnetic_order": "none", "formation_energy_with_spin_orbit_eV_per_atom": -0.498, "band_gap_with_spin_orbit_eV": 0.0, "states_at_fermi_level_with_spin_orbit_per_eV_per_atom": 0.34, "dimensions_of_bonding": 3, "is_polar": false, "nearest_neighbours_Å": {"Ni–Al": 2.51, "Al–Sn": 2.87, "Ca–Sn": 3.09}, "neighbours": {"Ca": "5 Sn (4 at 3.09 and 1 at 3.32 Å) and 4 Al at 3.26 Å", "Ni": "8 Al at 2.51 Å [cube]", "Al": "2 Ni at 2.51 Å, 5 Al (1 at 2.58 and 4 at 3.04 Å), 2 Sn at 2.87 Å and 2 Ca at 3.26 Å", "Sn": "4 Al at 2.87 Å and 5 Ca (4 at 3.09 and 1 at 3.32 Å)"}, "shortest_distances_of_other_pairs_Å": {"Ca–Ni": 3.74}, "lowest_mixture_of_other_formulas": [{"formula": "NiAl3", "space_group": "Pnma", "share_of_atoms": 0.444, "formation_energy_eV_per_atom": -0.412, "structure_is_from": "the Materials Project"}, {"formula": "Ca3Al2Sn3", "space_group": "Pnma", "share_of_atoms": 0.444, "formation_energy_eV_per_atom": -0.566, "structure_is_by_analogy": true}, {"formula": "CaSn", "space_group": "Cmcm", "share_of_atoms": 0.111, "formation_energy_eV_per_atom": -0.75, "structure_is_from": "the Materials Project"}], "energy_above_that_mixture_meV_per_atom": 21}, "notes_on_the_results": {"notes": ["No moments survive from a start with parallel spins."]}, "run_times": {"relaxation_and_ground_state": ["The learned potential PET-OMat, first guess at the structure, which DFT may not use (9 atoms): 6 s on 4 vCPUs (Intel Xeon).", "r²SCAN single point, 4 runs (9 atoms): from 12 s (64 k-points, spin-polarised) to 24 s (243 k-points, spin-polarised, light settings) on 4 vCPUs, summing to 63 s.", "r²SCAN relaxation (9 atoms, 243 k-points, 5 steps): 11 s on 4 vCPUs (Intel Xeon 6975P-C).", "r²SCAN single point with band energies (9 atoms, 243 k-points, bands at 127 k-points): 19 s on 4 vCPUs (Intel Xeon 6975P-C).", "r²SCAN single point with density of states (9 atoms, 147 k-points, 1,176-point k-mesh for the density of states): 13 s on 4 vCPUs (AMD EPYC 9R14).", "r²SCAN+SOC single point with density of states (9 atoms, 147 k-points, 1,176-point k-mesh for the density of states): 14 s on 16 vCPUs (Intel Xeon).", "Together these used 11 vCPU-minutes."]}}